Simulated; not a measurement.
{"formula": "LiAgSiF6", "space_group": "P-31c", "property": "electric field gradients and quadrupole couplings", "method": {"name": "r²SCAN", "program": "dft", "known_error": "In our tests on 74 crystals, 83 quadrupole couplings of various elements lay typically 10% from the measured ones, and within 25% four times in five, though small ones can be far off."}, "notes": ["The gradients are for atoms at rest. Vzz is the tensor's principal value of largest size. A coupling is the size of eQVzz/h, for the isotope's tabulated quadrupole moment Q (Stone, IAEA, INDC(NDS)-0833, 2021).", "The remaining notes are on the crystal's structure and ground state.", "r²SCAN puts Cu's and Ag's filled d levels too high, so such a compound's gap is typically 1 to 2 eV too narrow, and can close."], "values": {"sites": {"Li": {"Vzz_1e21_V_per_m2": 0.021, "asymmetry": 0.0, "Vzz_axis": "along c", "isotope": "7Li", "quadrupole_coupling_size_MHz": 0.02, "highest_NQR_line_MHz": 0.01}, "Ag": {"Vzz_1e21_V_per_m2": -3.19, "asymmetry": 0.0}, "Si": {"Vzz_1e21_V_per_m2": 0.157, "asymmetry": 0.0}, "F": {"Vzz_1e21_V_per_m2": 11.8, "asymmetry": 0.25}}}, "structure": {"cell": {"a": 4.971, "c": 10.345}, "sites": [["Li", "2c", "1/3", "2/3", 0.25], ["Ag", "2b", 0, 0, 0], ["Si", "2d", "2/3", "1/3", 0.25], ["F", "12i", 0.0457, 0.3948, 0.6563]], "relaxed_in": "r²SCAN", "starting_structure": "a calculated one from the Alexandria database"}, "ground_state": {"method": "r²SCAN", "program": "dft", "energy_above_hull_meV_per_atom": 8, "magnetic_order": "none"}, "run_times": {"this_property": ["r²SCAN single point with electric field gradients (18 atoms, 256 k-points): 16 s on 4 vCPUs (Intel Xeon)."]}}